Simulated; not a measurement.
{"formula": "Fe2TiSn", "space_group": "P4/mmm", "property": "magnetocrystalline anisotropy and orbital moments", "method": {"name": "r²SCAN with spin–orbit coupling, in the projected form, by second variation, summed by tetrahedra, without the spins' canting", "program": "dft", "known_error": "On 20 ferromagnetic metals in our tests, given their measured structures and orders, it had the measured easy direction for 16 and the anisotropy constant within a factor of two for 10, but another order can reverse its sign. r²SCAN has no unique form for spins that can tilt. On 60 random magnets with small cells, in the DFT code but with smearing, older PAW data and coarser k-meshes, the spin–orbit part in its multicollinear form, which we trust less, differed from the projected form's by a median of 21%, and had the other sign for 6."}, "notes": ["These values belong to the calculated collinear order, which may well not be the real one, and another order would have others.", "The anisotropy is for 0 K, and includes the dipolar energy. We haven't tested the orbital moments against measurements.", "The remaining notes are on the crystal's structure and ground state.", "r²SCAN puts the magnetic metals Cr, Fe and Co too low in energy beside many of their compounds, so one that has been made can seem unstable, most of all where that element is among its competing phases.", "r²SCAN can give a metal moments that are too large, or that the real one lacks, and can choose the wrong order."], "caution": "The crystal's structure or ground state is in some doubt; see the notes after the results.", "values": {"anisotropy_constant_MJ_per_m3": -0.047, "anisotropy_energy_meV_per_magnetic_atom": -0.009, "easy_plane_at_right_angles_to": "c", "direction_is_clear_of_the_k_point_error": true, "field_that_turns_it_out_of_the_plane_T": 0.15, "spin_magnetisation_T": 0.81, "orbital_moments_μB": {"spins along c": {"Fe": 0.069, "Ti": -0.019, "Sn": 0.003}, "spins along a": {"Fe": 0.059, "Ti": -0.032, "Sn": 0.004}}}, "structure": {"cell": {"a": 3.99, "c": 3.863}, "sites": [["Fe", "2e", 0, 0.5, 0.5], ["Ti", "1a", 0, 0, 0], ["Sn", "1c", 0.5, 0.5, 0]], "relaxed_in": "r²SCAN", "starting_structure": "a calculated one from the Open Quantum Materials Database"}, "ground_state": {"method": "r²SCAN", "program": "dft", "energy_above_hull_meV_per_atom": 106, "magnetic_order": "ferrimagnetic"}, "notes_on_the_results": {"notes": ["Spin–orbit coupling is added to the collinear state by second variation. In r²SCAN the spin moments within atomic spheres are Fe 2.77, Ti −0.81 μB. The magnetic atoms are taken to be those of Fe.", "The spins lie in the plane at right angles to c. Along c they cost 0.0090 meV per magnetic atom more, so K = −0.047 MJ/m³, to within about 0.020 from the k-points and how they are summed.", "In meV per magnetic atom, the energy along a less that along c is made of +0.042 from spin–orbit coupling in second variation with smearing, −0.007 from removing the smearing and −0.044 from the dipolar fields between the atoms (without a sample's shape). Half the change in each element's spin–orbit energy is Fe +0.101, Ti −0.010, Sn −0.047. That splits what two elements cause together equally between them, and would add up to the first part if second order were exact.", "Orbital moments are means over a site's atoms, projected on orthogonalised (Löwdin) atomic orbitals, in second variation, and positive where parallel to the atom's spin.", "As a magnet it has no easy axis, and so no magnetic hardness.", "The dipolar part is summed over the spin density of the run without spin–orbit coupling. It leaves out each atom's field on itself, taking an atom to be all the points that lie nearest to it. With touching spheres as the atoms, it would be −0.043 meV per magnetic atom, in place of −0.044.", "In its projected form, r²SCAN sees the spin density only along the direction that is being tested, so a tilt of the spins away from that direction has no exchange field. Symmetry lets the spins cant when they lie along some of these directions. The projected form leaves out the energy of that canting, which can exceed the whole anisotropy, and reverse its sign.", "The finest k-mesh has 5,488 points. The directions' energies are summed on it by tetrahedra, which have no smearing but converge more slowly with the k-mesh. The density, the spin and orbital moments and the elements' shares have a Gaussian smearing of 0.1 eV. The PAW data and the cutoff, of 561 eV, are the defaults of the DFT code.", "The remaining notes are on the crystal's structure and ground state.", "The crystal's relaxation moved far from the starting structure.", "Another structure of this formula, a measured one (COD 1523643) in space group Fm-3m, lies 37 meV per atom below the crystal."]}, "run_times": {"this_property": ["r²SCAN single point (4 atoms, 686 k-points, spin-polarised): 14 s on 4 vCPUs (Intel Xeon).", "NumPy and SciPy, dipolar sum over the spin density: 2 s on 4 vCPUs (Intel Xeon).", "r²SCAN single point with force-theorem magnetic anisotropy, continued from the converged state (4 atoms, 686 k-points, 5,488-point k-mesh for the non-self-consistent bands, spin-polarised): 1.9 min on 4 vCPUs (Intel Xeon).", "Together these used 8.8 vCPU-minutes."]}}